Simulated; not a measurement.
{"formula": "Ca2RhTiO6", "space_group": "P2_1/c", "property": "magnetic moments under pressure", "method": {"name": "r²SCAN, from cells of slightly less and more volume with the shape and atoms relaxed, at 0 K", "program": "dft", "known_error": "In our tests of r²SCAN on three strongly magnetic metals, the net moment's fall with pressure was within 12% of the measured one in two of them, but three times too small in YFe₂, and in 29 crystals whose d ln m/d ln V was 1 or more, another meta-GGA found no magnetic order in half, and typically differed by a factor of two in the rest."}, "notes": ["The remaining notes are on the crystal's structure and ground state.", "Without a U, r²SCAN can turn an insulating oxide or halide with moments into a metal.", "r²SCAN can give a metal moments that are too large, or that the real one lacks, and can choose the wrong order."], "caution": "The crystal's structure or ground state is in some doubt; see the notes after the results.", "structure": {"cell": {"a": 5.36, "b": 5.476, "c": 9.315, "beta": 125.03}, "sites": [["Ca", "4e", 0.2388, 0.0488, 0.7497], ["Rh", "2a", 0, 0, 0], ["Ti", "2d", 0.5, 0, 0.5], ["O", "4e", 0.1645, 0.2045, 0.458], ["O", "4e", 0.2542, 0.7101, 0.4564], ["O", "4e", 0.334, 0.0206, 0.2524]], "relaxed_in": "r²SCAN", "starting_structure": "a calculated one from the Alexandria database"}, "values": {"log_moment_slope_with_log_volume": 0.16, "hydrostatic_bulk_modulus_GPa": 191}, "ground_state": {"method": "r²SCAN", "program": "dft", "energy_above_hull_meV_per_atom": 22, "magnetic_order": "ferromagnetic"}, "notes_on_the_results": {"notes": ["With 2% less and more volume (steps of 0.02 in ln V), and the shape and atoms relaxed, in the same magnetic order, the pressure changes by +3.99 and −3.66 GPa, which is a bulk modulus of 191 GPa. Each 1% of volume changes a by 0.35%, b by 0.32% and c by 0.34%, and the angles too.", "The integral of the spin density's size, which is 0.11 μB per atom, changes by −0.31% when squeezed and by +0.32% when stretched, so d ln m/d ln V is 0.16. The net moment doesn't change.", "The remaining notes are on the crystal's structure and ground state.", "The ground state leaves out spin–orbit coupling, which is strong on Rh, and can change or remove the moments, and with them the order and any gap."]}, "run_times": {"this_property": ["r²SCAN relaxation in a fixed cell, 9 runs (20 atoms, 392 k-points, spin-polarised): from 57 s (3 steps) to 93 s (4 steps) on 16 vCPUs (AMD EPYC), summing to 11 min."]}}